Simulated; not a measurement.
{"formula": "LaHPo", "space_group": "P-6m2", "property": "point defect", "of": {"defect": "Sr on La's site"}, "method": {"name": "HSE06 supercell at one k-point, with the atoms held where r²SCAN left them after a search in PBEsol, and corrected for its size", "program": "VASP 6.6.1, with our DFT code for the band gap and the permittivities, and pydefect 0.10.1 for the correction", "known_error": "Only two deep acceptors' levels were checked, which were 0.06 and 0.13 eV deeper than measured."}, "notes": ["Charges from +1 to −1 were calculated, in a supercell of 48 atoms whose images lie 11.4 Å apart. There, at one mean-value k-point, away from Γ, VASP relaxed ten defect structures with PBEsol, and then, with r²SCAN, the best at each charge that the defect held. A relaxation stops, often at its first step in the second functional, once it is predicted to gain under 4 meV more in the first or 8 meV in the second, and that gain is counted. One that runs out of steps may have up to 50 meV left. The size correction (after Kumagai and Oba) uses a static permittivity of 14.4 to 16.9 by axis.", "This Sr has no valence electron left to give once the defect's charge is −1, so at +1 the further holes are on the host's atoms. Only the nearest neighbours are listed, so longer bonds may be left out.", "The remaining notes are on the crystal's structure and ground state.", "Nearly all the compounds of Po from which the hull is built are copies of like elements' compounds, so a missing competing phase is likelier than usual.", "Without spin–orbit coupling, the gap in r²SCAN of a compound of Pb, Bi or Po can be far wider than the real one, as it is in PbTe and Bi₂Te₃.", "With spin–orbit coupling a gap in r²SCAN is usually too narrow, so it needn't be nearer the real one than the gap without."], "caution": "Some of these results are doubtful; see the notes after them.", "values": {"host_band_gap_eV": 2.23, "stable_charges": null, "transition_levels": [{"charges": "+1/-1", "above_valence_band_eV": null, "below_conduction_band_eV": null}]}, "structure": {"cell": {"a": 4.294, "c": 4.568}, "sites": [["La", "1a", 0, 0, 0], ["H", "1c", "1/3", "2/3", 0], ["Po", "1f", "2/3", "1/3", 0.5]], "relaxed_in": "r²SCAN", "starting_structure": "a guess, made by putting other elements into another crystal's structure, with its cell estimated from like compounds, by learned potentials and a fit to DFT's volumes"}, "ground_state": {"method": "r²SCAN", "program": "our DFT code", "energy_above_hull_meV_per_atom": 0, "magnetic_order": "none"}, "notes_on_the_results": {"notes": ["VASP then ran HSE06 on three of the defect's structures and on the perfect cell, with the atoms held. Those are the states that were stable in r²SCAN or might become so, and the hybrid hasn't tested any other charge. The valence-band top is the perfect cell's highest level, moved by r²SCAN's step from its k-point to the true top, and the gap of 2.2 eV is HSE06's by our DFT code. These values leave out spin–orbit coupling, which narrows the ground state's gap by 0.59 eV.", "As the Fermi level rises through the gap, the defect's charge seems to go from +1 to −1. (+1/−1) isn't settled: at a charge of 0, not every starting structure settled in the search for a distortion that traps its hole. Whatever that state's energy, the charges +1 and −1 cross 0.87 eV above the valence-band top and 1.36 eV below the conduction-band bottom, so the acceptor level is at least that deep. The charge of +1 may not be stable at all, since the state at a charge of 0 may lie lower.", "Counting from the valence-band top, the study from r²SCAN's energies, in the same gap, has (+1/−1) unsettled at 0.85 eV.", "At a charge of −1, it has 3 H at 2.62 Å and 6 Po at 3.41 Å, where La had 3 H at 2.48 Å and 6 Po at 3.37 Å. At a charge of +1, it has 3 H at 2.42 to 2.91 Å and 6 Po at 3.32 to 3.50 Å, where La had 3 H at 2.48 Å and 6 Po at 3.37 Å, and one H atom has moved 3.8 Å off its site, and two H have formed a bond of 0.79 Å.", "Much of the conduction-band bottom lies on La, whose 4f levels r²SCAN misplaces, so the defect's levels are less sure than usual. Not every starting structure settled in the search for a distortion that traps a hole at a charge of −1, so a lower state at a charge of 0 may have been missed.", "These further numbers aren't settled. By HSE06's own states, at +1, 0 and −1, (0/−1) lies 0.11 eV inside the valence band."]}, "run_times": {"this_property": ["Our DFT code, r²SCAN single point (3 atoms, 135 k-points): 2 s on 4 vCPUs (Intel Xeon).", "Our DFT code, HSE06 single point with band energies (3 atoms, 135 k-points, bands at 4 k-points): 14 s on 16 vCPUs (AMD EPYC).", "Our DFT code, r²SCAN single point with band energies (3 atoms, 7×7×7 k-mesh, bands at 4 k-points): 3 s on 4 vCPUs (AMD EPYC).", "Our DFT code, r²SCAN DFPT Γ-point phonons, permittivity and Born charges with their ground state (3 atoms, 294 k-points, 384-point k-mesh for the field's response in a reduced basis, 1,440-point k-mesh for the sum of the electric susceptibility): 73 s on 4 vCPUs (AMD EPYC).", "pydefect, finite-size charge corrections, 21 runs: 2 to 3 s each on 4 vCPUs, summing to 49 s.", "Its runs, timed or not, include those on the perfect crystal, and the semilocal search for the defect's structures."]}}